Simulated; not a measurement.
{"formula": "BiTaO4", "space_group": "Pnna", "property": "point defect", "of": {"defect": "Cr on Ta's site"}, "method": {"name": "HSE06 supercell at one k-point, with the atoms held where r²SCAN left them after a search in PBEsol, and corrected for its size", "program": "VASP 6.6.1, with our DFT code for the band gap and the permittivities, and pydefect 0.10.1 for the correction", "known_error": "Twelve levels of V to Ni in five semiconductors, none an oxide or halide, lay 0.2 eV too near the valence band on average and up to 0.75."}, "notes": ["Charges from +1 to −3 were calculated, in a supercell of 96 atoms whose images lie 11.3 Å apart. There, at one mean-value k-point, away from Γ, VASP relaxed 28 defect structures with PBEsol, and then, with r²SCAN, the best at each charge that the defect held. A relaxation stops, often at its first step in the second functional, once it is predicted to gain under 4 meV more in the first or 8 meV in the second, and that gain is counted. One that runs out of steps may have up to 50 meV left. The size correction (after Kumagai and Oba) uses a static permittivity of 30 to 112 by axis.", "Only the nearest neighbours are listed, so longer bonds may be left out.", "In such a compound of Bi and Ta, HSE06's gap may be too wide as well as too narrow, and the levels' depths err with it.", "The remaining notes are on the crystal's structure and ground state.", "With spin–orbit coupling a gap in r²SCAN is usually too narrow, so it needn't be nearer the real one than the gap without."], "caution": "Some of these results are doubtful; see the notes after them.", "structure": {"cell": {"a": 5.66, "b": 11.801, "c": 4.985}, "sites": [["Bi", "4c", 0.25, 0, 0.2209], ["Ta", "4d", 0.6361, 0.25, 0.25], ["O", "8e", 0.0849, 0.0977, 0.9123], ["O", "8e", 0.1435, 0.6959, 0.0058]], "relaxed_in": "r²SCAN", "starting_structure": "a measured one from the Crystallography Open Database"}, "values": {"host_band_gap_eV": 4.45, "stable_charges": [1, 0, -1, -2], "transition_levels": [{"charges": "+1/0", "above_valence_band_eV": 0.91, "below_conduction_band_eV": 3.54}, {"charges": "0/-1", "above_valence_band_eV": 1.41, "below_conduction_band_eV": 3.04}, {"charges": "-1/-2", "above_valence_band_eV": 1.77, "below_conduction_band_eV": 2.68}]}, "ground_state": {"method": "r²SCAN", "program": "our DFT code", "energy_above_hull_meV_per_atom": 0, "magnetic_order": "none"}, "notes_on_the_results": {"notes": ["VASP then ran HSE06 on five of the defect's structures and on the perfect cell, with the atoms held. Those are the states that were stable in r²SCAN or might become so, with any other spin that lay lowest in PBEsol but that neither of the two could hold, and the hybrid hasn't tested any other charge. The valence-band top is the perfect cell's highest level, moved by r²SCAN's step from its k-point to the true top, and the gap of 4.5 eV is HSE06's by our DFT code. These values leave out spin–orbit coupling, which narrows the ground state's gap by 0.27 eV.", "As the Fermi level rises through the gap, the defect's charge goes from +1 to 0, then −1, then −2. (+1/0) lies 0.91 eV above the valence-band top and 3.54 eV below the conduction-band bottom. (0/−1) lies 1.41 eV above the valence-band top and 3.04 eV below the conduction-band bottom. (−1/−2) lies 1.77 eV above the valence-band top and 2.68 eV below the conduction-band bottom.", "Counting from the valence-band top, the study from r²SCAN's energies, in the same gap, has (+1/0) at 1.52 eV; (0/−1) at 1.90 eV; (−1/−2) at 2.17 eV.", "At a charge of +1, it has 6 O at 1.65 to 2.10 Å, where Ta had 6 O at 1.89 to 2.10 Å. At a charge of 0, with one unpaired electron and 80% of the atoms' spin on one Cr, it has 6 O at 1.65 to 2.09 Å, where Ta had 6 O at 1.89 to 2.10 Å. At a charge of −1, with two unpaired electrons and 91% of the atoms' spin on one Cr, it has 6 O at 1.80 to 2.05 Å, where Ta had 6 O at 1.89 to 2.10 Å. At a charge of −2, with three unpaired electrons and 96% of the atoms' spin on one Cr, it has 6 O at 1.97 to 2.02 Å, where Ta had 6 O at 1.89 to 2.10 Å.", "In HSE06 some of the charge is in a band at a charge of −3, so that state is left out.", "At a charge of 0, HSE06 leaves a force of 1.3 eV/Å, net of any in the perfect cell, on an atom, so that state might gain up to some tenths of an eV by relaxing.", "At a charge of −1 at least one starting structure didn't settle, or rearranged the whole cell, and is left out. Where Cr has a partly filled d or f shell, its levels are less sure, since its structures and spins come from semilocal functionals, and a hybrid too can misplace such a shell.", "The remaining notes are on the crystal's structure and ground state.", "Without spin–orbit coupling, a wide gap in r²SCAN of an oxide of Bi is typically within about 10% of the measured edge of absorption."]}, "run_times": {"this_property": ["Our DFT code, r²SCAN single point (24 atoms, 24 k-points): 12 s on 4 vCPUs (AMD EPYC).", "Our DFT code, HSE06 single point with band energies (24 atoms, 18 k-points, bands at 3 k-points): 68 s on 16 vCPUs (AMD EPYC).", "Our DFT code, r²SCAN single point with band energies (24 atoms, 64 k-points, bands at 4 k-points): 22 s on 4 vCPUs (AMD EPYC).", "Our DFT code, r²SCAN DFPT Γ-point phonons, permittivity and Born charges with their ground state (24 atoms, 24 k-points, further k-points of its own for the field's response): 68 s on 16 vCPUs (AMD EPYC).", "Our DFT code, r²SCAN DFPT Γ-point phonons with their ground state (24 atoms, 120 k-points): 2.3 min on 16 vCPUs (AMD EPYC).", "pydefect, finite-size charge corrections, 30 runs: 2 to 4 s each on 4 vCPUs, summing to 93 s.", "Its runs, timed or not, include those on the perfect crystal, and the semilocal search for the defect's structures."]}}